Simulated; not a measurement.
{"formula": "SiBr3", "space_group": "C2/m", "property": "band gap", "method": {"name": "HSE06, without phonons or spin–orbit coupling, but for the values that name the coupling", "program": "dft", "known_error": "In our tests on crystals of molecules or rare-gas atoms, HSE06's gap was 2 to 4.6 eV narrower than our G₀W₀'s and 3.8 narrower than one measured band gap, though 0.3 above one edge of absorption."}, "notes": ["HSE06's band edges were sought on its k-mesh, at points where the ground state's bands lie at or near their edges, and where its own levels pointed to a narrower gap. So a place that symmetry doesn't fix is usually taken from those bands, and is only rough.", "Coordinates of k are in the reciprocal axes of the conventional cell."], "values": {"band_gap_eV": 5.13, "gap_type": "indirect", "valence_top_at": "near k = (0.31, 0, 0.35)", "conduction_bottom_at": "near k = (0.64, 0, −0.06)", "least_direct_gap_eV": 5.17, "least_direct_gap_at": "zone-boundary point k = (0, 0, 0.5)", "band_gap_with_spin_orbit_eV": 5.09}, "structure": {"cell": {"a": 6.578, "b": 11.38, "c": 7.425, "beta": 107.92}, "sites": [["Si", "4i", 0.0494, 0, 0.1644], ["Br", "4i", 0.2435, 0, 0.7506], ["Br", "8j", 0.24, 0.1593, 0.2691]], "relaxed_in": "r²SCAN+rVV10", "starting_structure": "a measured one from the Crystallography Open Database"}, "ground_state": {"method": "r²SCAN+rVV10", "program": "dft", "energy_above_hull_meV_per_atom": 5, "band_gap_eV": 4.46, "magnetic_order": "none"}, "notes_on_the_results": {"notes": ["The gap with spin–orbit coupling is HSE06's, less the 0.04 eV that the coupling takes from the gap in r²SCAN on this structure."]}, "run_times": {"this_property": ["HSE06 single point with band energies (8 atoms, 3×3×3 k-mesh, bands at 11 k-points): 10 s on 16 vCPUs (AMD EPYC).", "r²SCAN single point, 2 runs (8 atoms): 7 s (36 k-points) and 14 s (180 k-points) on 4 vCPUs (AMD EPYC).", "r²SCAN single point with band energies, 3 runs (8 atoms, 36 k-points): from 7 s (bands at 11 k-points) to 16 s (bands at 85 k-points) on 4 vCPUs (AMD EPYC), summing to 36 s.", "r²SCAN+SOC single point with band energies (8 atoms, 36 k-points, with a search for the band edges over many further k-points): 6 s on 16 vCPUs (AMD EPYC).", "Together these used 8.1 vCPU-minutes.", "Of these, the runs added for a study of the band edges with spin–orbit coupling (methods run: r²SCAN, r²SCAN+SOC) used 5.4 vCPU-minutes.", "A calculation may also rest on runs that weren't added for it."]}}